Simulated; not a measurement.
{"formula": "C30H44N2O4", "space_group": "P-1", "property": "effective masses", "method": {"name": "r²SCAN+rVV10 without spin–orbit coupling or phonons, as the bare bands' conductivity masses, averaged over each edge's carriers at 300 K", "program": "The DFT code and BoltzTraP2 26.3.1", "known_error": "We have no test on crystals of molecules or on bands as narrow as its electrons', whose masses depend strongly on the functional, and whose real carriers often hop as small polarons."}, "notes": ["A carrier's mass is the harmonic mean over directions.", "The distance to the next band is the least at one k-point, among the states within 0.1 eV of the edge.", "A density-of-states mass gives the effective density of states at 300 K, and can lie under the conductivity mass where a band isn't parabolic.", "Values are capped at 50 mₑ. A heavier mass is only rough, and the interpolation's noise can make it far too light.", "Coordinates of k are in the reciprocal axes of the conventional cell.", "The remaining notes are on the crystal's structure and ground state.", "In a crystal of molecules, the gap in r²SCAN+rVV10 was typically 35 to 45% narrower than by G₀W₀ in our tests."], "values": {"electron_mass_mₑ": 30, "electron_masses_by_direction_mₑ": {"at 16° from [110]": 18, "at 22° from [1−10]": 24, "along c": "over 50"}, "electron_density_of_states_mass_mₑ": 9.9, "effective_density_of_conduction_states_at_300_K_per_cm3": 7.9e+20, "conduction_bottom_at": "zone-boundary point k = (0, 0.5, 0)", "distance_to_the_next_conduction_band_eV": 1.15, "hole_mass_mₑ": 1.8, "hole_masses_by_direction_mₑ": {"at 18° from the normal to the ac plane": 0.63, "at 18° from a": 12, "normal to the ab plane": "over 50"}, "hole_density_of_states_mass_mₑ": 4.2, "effective_density_of_valence_states_at_300_K_per_cm3": 2.1e+20, "valence_top_at": "zone-boundary point k = (0.5, 0, −0.5)", "distance_to_the_next_valence_band_eV": 0.61}, "structure": {"cell": {"a": 5.489, "b": 10.999, "c": 10.903, "alpha": 91.71, "beta": 92.22, "gamma": 100.83}, "sites": [["C", "2i", 0.0169, 0.2404, 0.4634], ["C", "2i", 0.0275, 0.6688, 0.8881], ["C", "2i", 0.0226, 0.7825, 0.9706], ["C", "2i", 0.0957, 0.0509, 0.2999], ["C", "2i", 0.1256, 0.9594, 0.6376], ["C", "2i", 0.1633, 0.8657, 0.5555], ["C", "2i", 0.2146, 0.4252, 0.1129], ["C", "2i", 0.2157, 0.5421, 0.1913], ["C", "2i", 0.243, 0.2534, 0.4009], ["C", "2i", 0.2607, 0.8788, 0.9703], ["C", "2i", 0.2751, 0.1565, 0.3202], ["C", "2i", 0.2952, 0.1572, 0.7351], ["C", "2i", 0.4323, 0.3615, 0.4196], ["C", "2i", 0.4614, 0.6338, 0.1893], ["C", "2i", 0.4632, 0.7509, 0.2674], ["H", "2i", 0.0121, 0.247, 0.9355], ["H", "2i", 0.0654, 0.6981, 0.7942], ["H", "2i", 0.0643, 0.587, 0.1584], ["H", "2i", 0.1249, 0.3983, 0.5423], ["H", "2i", 0.1353, 0.1759, 0.0592], ["H", "2i", 0.1276, 0.9777, 0.2377], ["H", "2i", 0.1821, 0.625, 0.9189], ["H", "2i", 0.1375, 0.1991, 0.7055], ["H", "2i", 0.1767, 0.5182, 0.2863], ["H", "2i", 0.2547, 0.4509, 0.0183], ["H", "2i", 0.2533, 0.9597, 0.0298], ["H", "2i", 0.2628, 0.1215, 0.827], ["H", "2i", 0.2954, 0.9115, 0.8776], ["H", "2i", 0.3337, 0.8769, 0.5066], ["H", "2i", 0.3109, 0.7958, 0.2363], ["H", "2i", 0.3674, 0.3808, 0.1452], ["H", "2i", 0.4209, 0.8402, 1.0018], ["H", "2i", 0.3873, 0.4113, 0.7777], ["H", "2i", 0.3966, 0.6318, 0.6299], ["H", "2i", 0.4478, 0.1655, 0.2731], ["H", "2i", 0.4285, 0.7264, 0.3622], ["H", "2i", 0.4999, 0.6575, 0.094], ["O", "2i", 0.0263, 0.6699, 0.4592], ["O", "2i", 0.3153, 0.0569, 0.6512], ["N", "2i", 0.4036, 0.4509, 0.4952]], "relaxed_in": "r²SCAN+rVV10", "starting_structure": "a measured one from the Crystallography Open Database"}, "ground_state": {"method": "r²SCAN+rVV10", "program": "dft", "energy_above_hull_meV_per_atom": 132, "magnetic_order": "none"}, "notes_on_the_results": {"notes": ["Electrons, whose edge lies at the zone-boundary point k = (0, 0.5, 0): 17.8 mₑ at 16° from [110], 24.3 at 22° from [1−10] and 500 along c, with a harmonic mean of 30.3. Their density-of-states mass, with all bands and valleys, is 9.94 mₑ. At the edge's own wavevector, the next band lies 1.30 eV higher. Among the states within 0.1 eV of the edge, that vertical distance falls to about 1.15 eV.", "Holes, whose edge lies at the zone-boundary point k = (0.5, 0, −0.5): 0.63 mₑ at 18° from the normal to the ac plane, 12.1 at 18° from a and 400 normal to the ab plane, with a harmonic mean of 1.80. Their density-of-states mass, with all bands and valleys, is 4.16 mₑ. At the edge's own wavevector, the next band lies 0.72 eV lower. Among the states within 0.1 eV of the edge, that vertical distance falls to about 0.61 eV.", "The remaining notes are on the crystal's structure and ground state.", "Its volume ends 6% smaller than in the measured structure from which it began. The calculation leaves out thermal and zero-point expansion."]}, "run_times": {"this_property": ["r²SCAN+rVV10 single point with band energies, 5 runs (80 atoms, 20 k-points): from 9 s (bands at 43 k-points) to 2.4 min (bands at 320 k-points) on 16 vCPUs, summing to 5.0 min.", "BoltzTraP2, band interpolation and Boltzmann transport (80 atoms, 2 bands, 567 irreducible k-points): 4 s on 4 vCPUs (Intel Xeon).", "Together these used 80 vCPU-minutes."]}}